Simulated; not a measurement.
{"conductor": "W (bcc)", "boundary": "Σ5 (210)[001] symmetric tilt boundary", "disorientation_deg": 36.9, "guest": "Al", "series": ["The resistance that guests add to the Σ5 (210)[001] symmetric tilt boundary of W (bcc)", "The resistance that Al adds to conductors' grain boundaries"], "method": "Landauer transmission at zero bias between two semi-infinite perfect crystals, from plane-wave PAW DFT in our DFT code, in r²SCAN, PBEsol, LAK (the meta-GGA of Lebeda, Aschebrock and Kümmel) and PBEsol+SOC (with spin–orbit coupling), all on one structure. The junction's potential comes from a slab of 277 atoms, with about 15 Å or more of each crystal, k-points that span 38 Å or more, a Gaussian smearing of 0.1 eV and no search for lower electronic states. Each crystal's potential comes from a bulk run of its own. The plane waves fade out smoothly around 330 eV in r²SCAN, 330 eV in PBEsol, 570 eV in LAK and 330 eV in PBEsol+SOC. The conductance per area, G, is averaged over the electrons' energies at 300 K, with the atoms at rest, and is summed over 437 inequivalent k-points in r²SCAN, which the program refined. With G₁ and G₂ the perfect crystals' ballistic conductances, the specific resistance is 1/G − (1/G₁ + 1/G₂)/2, a formula that takes the arriving electrons' directions to be randomised. 1 fΩ m² is 10⁻¹⁵ Ω m². Those sizes and methods are of the cell with 1.11 guests per nm². The clean boundary has the same cutoffs, in its own repeat.", "structure_found_by": "The clean boundary is flat, ordered and at 0 K. 7,752 trials on interatomic potentials, ranked by the learned potential PET-MAD, proposed its forms. r²SCAN relaxed the best in a periodic bicrystal, whose boundaries are about 13 Å apart, and this is the lowest that ended soundly, or the simplest that ties with it. It was then set between two perfect crystals at r²SCAN's lattice, which were held at the offset of that bicrystal's grains, and r²SCAN relaxed the 20 Å between them again, in a slab with about 7 Å or more of each. At 1.11 guests per nm², a learned potential proposed the guest's sites, r²SCAN relaxed 7 of them, and the lowest sound one was taken. Every cell was relaxed as a bicrystal with guests at one of its two boundaries, whose grains could part and slide, and then between perfect crystals as the clean one was. The guests are an ordered array, and not a random one. The dilute guest had no moment over 0.1 μB, so no cell has spin.", "tests": "On 15 ordered grain boundaries in 11 conductors, 25 Å of each crystal in the slab changed the resistance by at most 0.5%. Relaxing a region about 10 Å thicker around each of those boundaries changed its resistance by at most 2%. As a second code, SIESTA with TBtrans repeated 200 of our smaller ordered boundaries in PBEsol, on the same structures and by the same formula. Of those, 95 had a guest, and 183 were drawn at random. It gave no result on 2 more. Our DFT code's whole resistance differed from SIESTA's by a median 1.3%, and by at most 20%. In seven null tests, in which the guest was the host's own atom in a shaken supercell, the resistance came within 1.5% of the clean boundary's, and our margin for a real change is twice that. Without the refined run, what the guests add in the main method moved by a median 0.2% of the clean boundary's resistance, and by at most 3%, in 51 cells of 19 cases. A null test at copper's coherent twin was then 3.6% off, so without that run the margin is 7% at a boundary that reflects under a tenth.", "lab_check": "We found no usable measurement of what a known amount of an impurity adds to a boundary's resistance. On elemental metals' clean boundaries this method missed its lab check, as in earlier studies, since real polycrystals resisted up to several times as much.", "the_dilute_site": {"about": "In r²SCAN, PBEsol and RPBE, on r²SCAN's structures, scaled to each method's lattice, at a fixed length and at 0 K. A negative energy favours the boundary over the guest's lowest site in the bulk. In 20 tests, twice the area moved such an energy by about 0.04 eV on average (3 to 6% of the mean size), and by 0.2 eV at most. The lab check above isn't of these energies.", "sort": "in place of W", "distance_from_the_boundary's_plane_A": 0.52, "segregation_energy_eV": {"r²SCAN": -0.91, "PBEsol": -0.76, "RPBE": -0.82}}, "by_coverage": [{"guests_per_nm2": 1.11, "guests'_spacing_along_their_rows_and_between_those_A": [7.1, 12.7], "doubts": ["Some of these results are doubtful; see the notes after them."], "results": {"r²SCAN": {"specific_resistance_fOhm_m2": 1.55, "conductance_per_fOhm_m2": 0.3669, "perfect_crystal's_ballistic_conductance_per_fOhm_m2": 0.852, "percent_of_channels_reflected": 56.9, "program's_estimate_of_the_k_sum's_error_in_the_conductance_percent": 0.8}, "PBEsol": {"specific_resistance_fOhm_m2": 1.45, "conductance_per_fOhm_m2": 0.3975, "perfect_crystal's_ballistic_conductance_per_fOhm_m2": 0.935, "percent_of_channels_reflected": 57.5, "program's_estimate_of_the_k_sum's_error_in_the_conductance_percent": 0.7}, "LAK": {"specific_resistance_fOhm_m2": 1.74, "conductance_per_fOhm_m2": 0.3243, "perfect_crystal's_ballistic_conductance_per_fOhm_m2": 0.747, "percent_of_channels_reflected": 56.6, "program's_estimate_of_the_k_sum's_error_in_the_conductance_percent": 0.8}, "PBEsol+SOC": {"specific_resistance_fOhm_m2": 1.67, "conductance_per_fOhm_m2": 0.3412, "perfect_crystal's_ballistic_conductance_per_fOhm_m2": 0.792, "percent_of_channels_reflected": 56.9, "program's_estimate_of_the_k_sum's_error_in_the_conductance_percent": 0.8}}, "clean_boundary's_specific_resistance_fOhm_m2": {"r²SCAN": 1.41, "PBEsol": 1.33, "LAK": 1.59, "PBEsol+SOC": 1.59}, "added_resistance_fOhm_m2": {"r²SCAN": 0.14, "PBEsol": 0.11, "LAK": 0.15, "PBEsol+SOC": 0.08}, "added_as_percent_of_the_clean": {"r²SCAN": 10, "PBEsol": 9, "LAK": 10, "PBEsol+SOC": 5}, "agreement": "All 4 methods with a value have it raise the resistance, by 5% to 10%.", "in_r²SCAN": {"guest's_neighbours_within_1.25_times_its_shortest_bonds_A": {"W": [2.53, 2.55, 2.58, 2.59, 2.61, 2.72, 2.75, 2.84, 2.86, 3.02]}, "widening_over_the_clean_boundary_A": -0.01, "grains'_slide_from_the_start_A": 0.12, "largest_change_in_a_distance_under_3.5_A_from_the_start_A": 0.07, "guest's_Bader_charge_e": 1.72}, "notes_on_the_results": {"doubts": ["In r²SCAN and PBEsol and LAK and PBEsol+SOC this cell or the clean one lacks the second, refined self-consistent run, so their difference is less sure.", "In the transmission's longer slab r²SCAN leaves a force of 0.14 eV/Å on a relaxed atom."]}}], "the_boundary": {"about": "In r²SCAN, for the clean boundary in the periodic bicrystal. A bond joins atoms within 3.83 Å. An atom is disturbed if its neighbours lie, as a root mean square, over a tenth of the shortest bond from their places in either grain.", "lattice_constants_A": [3.169, 3.169, 3.169], "energy_J_m2": 2.856, "excess_volume_A3_per_A2": 0.3, "repeat's_area_A2": 89.8, "the_boundary's_plane_is": "no mirror or glide plane", "disturbed_atoms_per_nm2": 36.7, "net_bonds_missing_per_nm2": 4.5, "shortest_distances_A": {"bicrystal": {"W–W": 2.52}, "bulk": {"W–W": 2.74}}}, "structure_at_1.11_guests_per_nm2": {"guest's_place_among_the_atoms_between_counted_from_0": 52, "repeat_in_the_plane_A": [[12.676, 0.0, 0.0], [0.0, 7.0861, 0.0]], "lower_crystal": {"fills_the_heights_below_A": 3.428, "vectors_A": [[3.169, 0.0, 0.0], [0.0, 7.0861, 0.0], [-1.5845, 2.1258, 0.7086]], "atoms_A": [["W", 8.735, 0.002, 6.617]]}, "atoms_between_A": [["W", 2.395, 5.673, 3.78], ["W", 5.564, 5.672, 3.775], ["W", 8.737, 5.672, 3.777], ["W", 11.904, 5.672, 3.781], ["W", 0.811, 0.712, 4.495], ["W", 3.977, 0.712, 4.491], ["W", 7.151, 0.71, 4.488], ["W", 10.323, 0.711, 4.493], ["W", 11.905, 2.832, 5.207], ["W", 2.393, 2.832, 5.204], ["W", 5.564, 2.83, 5.193], ["W", 8.737, 2.829, 5.197], ["W", 10.322, 4.964, 5.905], ["W", 0.81, 4.965, 5.907], ["W", 3.976, 4.964, 5.902], ["W", 7.15, 4.961, 5.899], ["W", 5.561, 0.004, 6.611], ["W", 8.74, 0.003, 6.616], ["W", 2.387, 0.006, 6.629], ["W", 11.908, 0.004, 6.636], ["W", 7.15, 2.114, 7.329], ["W", 3.976, 2.121, 7.335], ["W", 10.322, 2.12, 7.338], ["W", 0.809, 2.124, 7.342], ["W", 5.562, 4.242, 7.987], ["W", 8.738, 4.242, 7.994], ["W", 2.394, 4.252, 8.019], ["W", 11.904, 4.251, 8.026], ["W", 7.149, 6.39, 8.714], ["W", 3.966, 6.4, 8.729], ["W", 10.332, 6.396, 8.741], ["W", 0.81, 6.393, 8.765], ["W", 5.565, 1.396, 9.47], ["W", 8.731, 1.391, 9.478], ["W", 2.39, 1.411, 9.5], ["W", 11.907, 1.404, 9.515], ["W", 7.145, 3.538, 10.099], ["W", 3.991, 3.551, 10.1], ["W", 10.308, 3.547, 10.106], ["W", 0.814, 3.565, 10.11], ["W", 5.559, 5.696, 10.729], ["W", 8.73, 5.689, 10.754], ["W", 2.449, 5.694, 10.865], ["W", 11.877, 5.679, 10.907], ["W", 3.942, 0.732, 11.751], ["W", 7.145, 0.691, 11.761], ["W", 10.349, 0.708, 11.77], ["W", 0.798, 0.678, 11.786], ["W", 5.561, 2.897, 12.164], ["W", 8.718, 2.912, 12.166], ["W", 2.401, 3.015, 12.177], ["W", 11.884, 3.022, 12.183], ["Al", 7.1, 5.077, 12.698], ["W", 4.63, 5.497, 13.19], ["W", 9.52, 5.54, 13.26], ["W", 2.068, 5.469, 13.433], ["W", 12.067, 5.467, 13.501], ["W", 7.131, 3.028, 14.277], ["W", 3.92, 3.076, 14.277], ["W", 10.331, 3.082, 14.276], ["W", 0.785, 3.035, 14.28], ["W", 5.525, 0.838, 14.726], ["W", 8.713, 0.847, 14.741], ["W", 2.378, 0.859, 14.751], ["W", 11.865, 0.871, 14.767], ["W", 7.118, 5.851, 15.43], ["W", 3.916, 5.864, 15.659], ["W", 10.314, 5.87, 15.697], ["W", 0.785, 5.881, 15.741], ["W", 5.527, 3.744, 16.302], ["W", 8.718, 3.747, 16.307], ["W", 2.35, 3.729, 16.342], ["W", 11.892, 3.733, 16.349], ["W", 7.119, 1.579, 16.949], ["W", 3.958, 1.588, 16.978], ["W", 10.284, 1.593, 16.985], ["W", 0.784, 1.593, 17.006], ["W", 5.553, 6.571, 17.675], ["W", 8.685, 6.573, 17.685], ["W", 2.373, 6.573, 17.735], ["W", 11.873, 6.575, 17.742], ["W", 7.119, 4.442, 18.396], ["W", 3.956, 4.433, 18.436], ["W", 10.284, 4.434, 18.446], ["W", 0.783, 4.427, 18.475], ["W", 5.54, 2.309, 19.099], ["W", 8.7, 2.309, 19.102], ["W", 2.371, 2.304, 19.123], ["W", 11.871, 2.305, 19.127], ["W", 7.118, 0.188, 19.812], ["W", 3.963, 0.189, 19.831], ["W", 10.277, 0.191, 19.836], ["W", 0.784, 0.19, 19.852], ["W", 11.869, 5.148, 20.554], ["W", 8.698, 5.149, 20.538], ["W", 5.54, 5.148, 20.536], ["W", 2.373, 5.147, 20.552], ["W", 0.783, 3.017, 21.265], ["W", 10.284, 3.018, 21.255], ["W", 7.119, 3.021, 21.241], ["W", 3.956, 3.018, 21.252], ["W", 2.37, 0.897, 21.962], ["W", 11.87, 0.897, 21.963], ["W", 8.7, 0.899, 21.954], ["W", 5.539, 0.898, 21.953], ["W", 3.956, 5.859, 22.673], ["W", 0.782, 5.86, 22.68], ["W", 10.283, 5.859, 22.674], ["W", 7.119, 5.859, 22.669]], "upper_crystal": {"fills_the_heights_above_A": 23.023, "vectors_A": [[-3.169, 0.0, 0.0], [0.0, -7.0861, 0.0], [1.5845, -2.1258, 0.7086]], "atoms_A": [["W", 10.288, 0.189, 19.835]]}}, "run_times": ["r²SCAN relaxation between two leads, in our DFT code (189 atoms): 26 s on one H200.", "r²SCAN relaxation of a bicrystal and its third vector, in our DFT code (146 atoms): 15 s on one H100.", "r²SCAN relaxation of a bicrystal and its third vector, in our DFT code (146 atoms): 124 s on 32 vCPUs (Intel Xeon).", "r²SCAN relaxation between two leads, in our DFT code (189 atoms): 25 s on one H100.", "r²SCAN transmission in our DFT code (277 atoms): 548 s on one H100.", "PBEsol transmission in our DFT code (277 atoms): 539 s on one H100.", "LAK transmission in our DFT code, 2 runs (277 atoms): 735 to 870 s each on one H100.", "PBEsol+SOC transmission in our DFT code, 2 runs (277 atoms): 3,503 to 5,479 s each on one H100.", "r²SCAN transmission in our DFT code (277 atoms): 18,783 s on 32 vCPUs (Intel Xeon).", "PBEsol transmission in our DFT code (277 atoms): 10,250 s on 32 vCPUs (AMD EPYC)."]}